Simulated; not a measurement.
{"formula": "TiNb3O6", "space_group": "R-3", "property": "phonon spectrum", "method": {"name": "harmonic phonons by finite displacements in r²SCAN+U", "program": "The DFT code for the forces and phonopy 4.13 for the interpolation, with our own scripts for the force constants and sums", "known_error": "In our tests of r²SCAN on insulators without moments, the highest optical frequency at Γ, without any longitudinal shift, was typically 1.3% from the measured one (91 crystals) and the entropy at 298 K 1.2% (62), with nine in ten within about 6 and 4%, but one soft polar mode was 30% too low."}, "notes": ["The force constants are from frozen waves at 4 distinct wavevectors, on a superlattice that is at least 13 Å across.", "The LO–TO splitting is from Born charges and ε∞ found by perturbation theory with r²SCAN+U.", "The optical frequencies at Γ are without the shift of the longitudinal modes.", "The sums over the modes are given whether or not the crystal survives to each temperature, and leave out anharmonicity and thermal expansion.", "An instability between the calculated wavevectors could be missed, as could a weak one to a uniform strain.", "The Debye temperature is that of a Debye spectrum with the same mean frequency, and can lie far from the usual one, which rests on the sound waves.", "The dispersion's lines are in the reciprocal axes of the conventional cell, and run from Γ up to the wave that doubles the primitive cell. A point with * is interpolated, which is least sure for the lowest branches, and can make a real mode imaginary. At ζ = 0 the longitudinal modes have their shift for that direction.", "Wavevectors q are in the reciprocal axes of the conventional cell.", "The remaining notes are on the crystal's structure and ground state.", "In our tests on oxides, the gap in r²SCAN with a U missed measured ones by 0.5 eV on average, and was about as often too wide as too narrow."], "structure": {"cell": {"a": 7.934, "c": 14.419}, "sites": [["Ti", "6c", 0, 0, 0.2265], ["Nb", "18f", 0.0213, 0.2168, 0.4223], ["O", "18f", 0.027, 0.2062, 0.6733], ["O", "18f", 0.0771, 0.2376, 0.1665]], "relaxed_in": "r²SCAN+U (U = 1.4 eV on Ti)", "starting_structure": "a calculated one from the Materials Project"}, "values": {"has_imaginary_modes": false, "highest_frequency_cm-1": 753, "optical_frequencies_at_gamma_cm-1": [142, 157, 157, 184, 188, 188, 195, 195, 204, 241, 241, 249, 252, 252, 259, 277, 277, 280, 280, 280, 286, 312, 312, 318, 318, 339, 347, 347, 348, 348, 352, 373, 388, 420, 433, 433, 434, 434, 435, 451, 451, 466, 470, 470, 480, 560, 560, 565, 583, 583, 585, 618, 618, 622, 622, 719, 735], "highest_longitudinal_frequency_at_gamma_cm-1": 753, "frequencies_at_zone_boundary_cm-1": {"q = (1/2, 0, 1/2)": [66, 78, 123, 141, 148, 161, 176, 186, 197, 209, 214, 218, 221, 230, 230, 241, 251, 255, 266, 278, 288, 289, 296, 301, 303, 306, 310, 320, 330, 337, 348, 352, 354, 362, 386, 393, 421, 422, 430, 432, 442, 444, 449, 456, 467, 468, 480, 491, 556, 558, 567, 577, 580, 593, 614, 622, 629, 727, 727, 749], "q = (0, 1/2, 1)": [109, 120, 123, 128, 162, 166, 174, 175, 192, 205, 216, 222, 226, 237, 239, 241, 251, 257, 262, 266, 275, 282, 286, 292, 297, 303, 319, 326, 331, 332, 338, 338, 358, 363, 393, 401, 413, 422, 428, 439, 443, 449, 455, 455, 466, 470, 480, 511, 549, 560, 562, 571, 585, 589, 612, 628, 630, 719, 727, 749], "q = (0, 0, 3/2)": [112, 123, 123, 141, 141, 171, 172, 172, 211, 225, 225, 226, 226, 228, 247, 249, 249, 253, 260, 260, 266, 267, 267, 296, 305, 305, 318, 318, 327, 327, 347, 347, 352, 352, 385, 416, 422, 431, 431, 433, 433, 446, 452, 452, 474, 489, 489, 495, 552, 552, 569, 573, 573, 629, 629, 633, 633, 672, 719, 753]}, "dispersion_cm-1": {"(ζ, 0, 0)": {"ζ = 0": [0, 0, 0, 142, 157, 157, 184, 188, 195, 195, 204, 204, 241, 241, 249, 252, 255, 259, 277, 280, 280, 280, 286, 295, 312, 312, 318, 321, 339, 347, 348, 348, 352, 361, 373, 388, 420, 433, 433, 434, 435, 440, 451, 464, 466, 470, 470, 480, 560, 565, 573, 583, 583, 585, 618, 618, 622, 719, 735, 753], "ζ = 3/4*": [89, 107, 119, 135, 149, 164, 173, 180, 200, 204, 214, 222, 231, 238, 240, 247, 252, 255, 259, 268, 276, 278, 284, 290, 302, 309, 316, 319, 331, 335, 344, 347, 355, 358, 388, 403, 420, 426, 433, 437, 438, 445, 451, 455, 468, 472, 483, 503, 552, 557, 566, 573, 579, 604, 622, 627, 632, 701, 725, 750], "ζ = 3/2": [109, 120, 123, 128, 162, 166, 174, 175, 192, 205, 216, 222, 226, 237, 239, 241, 251, 257, 262, 266, 275, 282, 286, 292, 297, 303, 319, 326, 331, 332, 338, 338, 358, 363, 393, 401, 413, 422, 428, 439, 443, 449, 455, 455, 466, 470, 480, 511, 549, 560, 562, 571, 585, 589, 612, 628, 630, 719, 727, 749]}, "(ζ, ζ, 0)": {"ζ = 0": [0, 0, 0, 142, 157, 157, 184, 188, 195, 195, 204, 204, 241, 241, 249, 252, 255, 259, 277, 280, 280, 280, 286, 295, 312, 312, 318, 321, 339, 347, 348, 348, 352, 361, 373, 388, 420, 433, 433, 434, 435, 440, 451, 464, 466, 470, 470, 480, 560, 565, 573, 583, 583, 585, 618, 618, 622, 719, 735, 753], "ζ = 1/3*": [88, 114, 130, 134, 140, 164, 174, 184, 199, 207, 212, 218, 224, 229, 238, 244, 250, 254, 258, 271, 284, 286, 293, 298, 299, 309, 310, 322, 328, 334, 344, 346, 357, 362, 392, 397, 417, 420, 430, 438, 445, 447, 451, 453, 466, 471, 478, 503, 552, 557, 568, 572, 583, 589, 612, 626, 633, 723, 727, 747], "ζ = 1/2": [109, 120, 123, 128, 162, 166, 174, 175, 192, 205, 216, 222, 226, 237, 239, 241, 251, 257, 262, 266, 275, 282, 286, 292, 297, 303, 319, 326, 331, 332, 338, 338, 358, 363, 393, 401, 413, 422, 428, 439, 443, 449, 455, 455, 466, 470, 480, 511, 549, 560, 562, 571, 585, 589, 612, 628, 630, 719, 727, 749]}, "(0, 0, ζ)": {"ζ = 0": [0, 0, 0, 142, 157, 157, 184, 188, 188, 195, 195, 208, 241, 241, 249, 252, 252, 261, 277, 277, 280, 280, 283, 286, 312, 312, 318, 318, 344, 347, 347, 348, 348, 352, 379, 388, 433, 433, 434, 434, 435, 451, 451, 451, 470, 470, 480, 484, 560, 560, 565, 583, 583, 618, 618, 622, 622, 678, 726, 735], "ζ = 3/4*": [74, 74, 102, 135, 149, 149, 178, 178, 186, 206, 206, 217, 240, 240, 247, 254, 254, 262, 267, 267, 275, 275, 281, 287, 310, 310, 319, 319, 337, 338, 338, 346, 356, 356, 382, 403, 424, 427, 427, 438, 438, 449, 451, 451, 474, 479, 479, 491, 553, 553, 567, 580, 580, 623, 623, 629, 629, 674, 722, 748], "ζ = 3/2": [112, 123, 123, 141, 141, 171, 172, 172, 211, 225, 225, 226, 226, 228, 247, 249, 249, 253, 260, 260, 266, 267, 267, 296, 305, 305, 318, 318, 327, 327, 347, 347, 352, 352, 385, 416, 422, 431, 431, 433, 433, 446, 452, 452, 474, 489, 489, 495, 552, 552, 569, 573, 573, 629, 629, 633, 633, 672, 719, 753]}}, "density_of_states": {"bin_width_cm-1": 40, "percent_of_modes": [0, 1, 3, 5, 6, 9, 11, 11, 10, 4, 8, 10, 2, 3, 7, 5, 0, 1, 4]}, "mean_frequency_cm-1": 368, "mean_frequency_by_element_cm-1": {"Ti": 302, "Nb": 247, "O": 440}, "debye_temperature_of_the_mean_frequency_K": 706, "widest_gap_cm-1": 38, "branch_groups": [{"branches": 34, "range_cm-1": [0, 365], "kinetic_energy_percent": {"Nb": 48, "O": 38, "Ti": 14}}, {"branches": 14, "range_cm-1": [373, 511], "kinetic_energy_percent": {"O": 83, "Nb": 10}}, {"branches": 9, "range_cm-1": [548, 634], "kinetic_energy_percent": {"O": 95}}, {"branches": 3, "range_cm-1": [672, 753], "kinetic_energy_percent": {"O": 94}}], "zero_point_energy_meV_per_atom": 68.4, "vibrational_free_energy_meV_per_atom": {"50 K": 68, "100 K": 68, "200 K": 61, "298 K": 47, "600 K": -31, "1000 K": -190}, "vibrational_entropy_J_per_K_mol_atoms": {"50 K": 0.5, "100 K": 3.0, "200 K": 10.1, "298 K": 16.9, "600 K": 31.9, "1000 K": 44.0}, "isochoric_heat_capacity_J_per_K_mol_atoms": {"50 K": 1.5, "100 K": 6.3, "200 K": 14.7, "298 K": 19.0, "600 K": 23.1, "1000 K": 24.3}, "isochoric_specific_heat_at_298_K_J_per_g_K": 0.449, "mean_on_site_force_constant_N_per_m": {"Ti": 309, "Nb": 393, "O": 204}, "rms_displacement_along_one_axis_at_298_K_Å": {"Ti": 0.061, "Nb": 0.053, "O": 0.073}, "rms_displacement_along_one_axis_at_0_K_Å": {"Ti": 0.038, "Nb": 0.03, "O": 0.053}, "rms_displacement_by_axis_at_298_K_Å": {"Ti": {"c": 0.06, "perpendicular to c": 0.061}, "Nb": {"c": 0.051, "perpendicular to c": 0.054}, "O": {"c": 0.074, "perpendicular to c": 0.072}}}, "ground_state": {"method": "r²SCAN+U", "program": "dft", "energy_above_hull_meV_per_atom": 0, "magnetic_order": "none"}, "notes_on_the_results": {"notes": ["The zone's boundary is listed only where a wave doubles the cell. The softest mode there has 71% of its kinetic energy on Nb, 19% on O and 10% on Ti, and moves the atoms mostly perpendicular to c."]}, "run_times": {"this_property": ["r²SCAN+U single point, 91 runs: from 13 s (20 atoms, 256 k-points) to 3.4 min (40 atoms, 128 k-points) on 16 vCPUs, summing to 2.3 h.", "r²SCAN+U DFPT permittivity and Born charges with their ground state (20 atoms, 80 k-points, 6×6×6 k-mesh for the field's response in a reduced basis): 7.1 min on 16 vCPUs (AMD EPYC).", "phonopy, phonon spectrum and thermal properties from given force constants (20 atoms): 6 s on 4 vCPUs (AMD EPYC).", "phonopy, phonon density of states from given force constants (20 atoms): 3 s on 4 vCPUs (AMD EPYC).", "phonopy, phonon dispersion from given force constants (20 atoms): 1 s on 4 vCPUs (AMD EPYC).", "Together these used 38 vCPU-hours."]}}